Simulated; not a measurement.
{"property": "core-level binding energies and their shifts (XPS)", "surface": "hydroxylated anatase TiO₂(001), with 4.7 terminal OH per nm²", "species": "InMe3 (trimethylindium), adsorbed whole. Its In is bonded to 1 O of the surface.", "structure_from": "r²SCAN+rVV10 in our DFT code relaxed it, after a search with a learned potential. It's the lowest structure found in which the adsorbate stays whole, and its reactions, which may lead lower, weren't searched for. In that functional it lies at -0.98 eV from the clean slab and the free adsorbate.", "series": ["Core levels after adsorption of the compounds MMe3 on hydroxylated anatase TiO₂(001), with 4.7 terminal OH per nm², changing the central atom M", "Core levels after adsorption of InMe3 on hydroxylated crystalline oxides, changing the oxide", "Core levels after adsorption of InMe3 on anatase TiO₂(001), changing how the surface is ended"], "slab": "The slab was cut from the bulk crystal, with 4 trilayers, of which the lowest 2 are held. Split water has opened every third row of its Ti–O–Ti bridges, at places that were sought with the learned potential PET-MAD and ranked in r²SCAN+rVV10. Its back has the same ending, which is held too. Here its cell has 21 H, 78 O, 36 Ti, In and 3 C in all, on 1.28 nm², which makes 0.78 of the added species per nm². The spacing of the opened rows is this cell's, and the slab leaves out the real clean face's reconstruction. One OH in six gives no hydrogen bond.", "definition": "A binding energy is the energy that takes one electron out of that atom's core shell, with the other electrons relaxed and the nuclei held, as in the main line of an X-ray photoelectron spectrum (XPS). It counts from the clean face's vacuum level, with the substrate's own lines held where they are on the clean face, as spectra are aligned in practice. A measured spectrum counts from the sample's Fermi level, and so lies several eV lower, so it's the distances between the lines here, the substrate's included, that compare with one. A shift is this line less the other, so that a positive one is a higher binding energy. Its initial-state part is the change in the depth of the shell's Kohn–Sham level without a hole, and its final-state part is the rest, which is negative where the hole is better screened. Satellites, multiplets and vibrations are left out.", "method": "Plane-wave PAW DFT in VASP 6.6.1, in r²SCAN, HSE06 and PBEsol, all on that one structure, with a cutoff of 450 eV, real-space projectors, Gaussian smearing of 0.05 eV, a shifted 2×2 mesh, and the Coulomb kernel cut off across the vacuum. The PAW files are H, O, Ti_sv, In_d and C. Each energy is the difference of two self-consistent total energies, with and without the hole (ΔSCF). The hole is spherical and has no spin, and the rest of the core is frozen. The runs have no spin. The electron leaves the slab. Our own classical correction turns the thin slab, with a hole in every cell, into a thick solid with one hole. It treats the hole as a charge in a layered dielectric (after Komsa and Pasquarello, Phys. Rev. Lett. 110, 095505, 2013), whose permittivity is the slab's own answer to a field in r²SCAN. With a hole the bands' fillings are held, with few or no empty bands, so VASP's warnings of too few bands and of their order are expected. The energy is minimised until a step gains under 3 meV, or for at most 16 steps (twice, if those still gain over 30), in PBEsol from the ground state's orbitals, and then in each other functional from the last one's. That aims at the state which grows out of the ground state, though where the hole pulls an empty level down, electrons can drift into it. HSE06 took one point of that mesh, plus r²SCAN's change from there to the whole mesh. Charges are Bader's, from critic2, and count the hole's own. They're only a rough guide to a shift, since a hole makes its atom's basin swell, and the border between two atoms of one element moves easily. So a species' gain of Bader electrons overstates what the hole draws from the slab, most of all where its atom is bonded to the surface. A bond here is a distance within about 0.4 Å of the sum of two covalent radii.", "scale": "The calculation gives only differences, so each functional is made to match one measured line of each element, which no shift depends on: In 3d5/2 at 443.9 eV from the Fermi level in indium (as given by the X-Ray Data Booklet), with HSE06 made to match r²SCAN on InMe3 gas instead; C 1s at 290.84 eV in CH4 gas (as given by Wang and Chong, 2025); O 1s at 539.9 eV in H2O gas (as given by Ozaki et al., 2016); Ti 2p3/2 at 453.8 eV from the Fermi level in titanium (as given by the X-Ray Data Booklet), with HSE06 made to match r²SCAN on TiCl4 gas instead. ", "known_errors": "Our lab check was on OH, water and small molecules on oxides, half of them on TiO₂. r²SCAN missed 14 measured shifts between two lines of one element in one sample by 0.30 eV on average, or 11% of their mean size (HSE06 by 0.31 eV and PBEsol by 0.29 eV), and by 1.1 at most, and had the right sign in 14 of the 14 of 0.2 eV or more. It missed 4 distances between lines of unlike elements by 0.34 eV on average, or 0.16% (HSE06 by 0.26 eV and PBEsol by 0.53 eV), and by 0.5 at most. That met our own marks. It had no case like this one, with such a species on this sort of substrate, so these values' errors may be larger. The scale of In and Ti is set in a metallic crystal, and carries over to other materials less well. On such scales r²SCAN's binding energies of gases were off from measurements by -0.1 to +0.1 eV for Sn, -1.2 to -0.3 eV for Ti, -1.1 to -0.3 eV for Cr, +0.3 to +0.4 eV for Fe and +0.2 to +0.9 eV for Co (at most 0.3%), and no other element was tested. A distance between such a line and another element's has that error too, and shifts between like compounds should be surer. On the molecules by which we chose the PAW files, r²SCAN's shifts differed on average from those of all-electron PySCF, whose whole core relaxes, by 0.04 eV for In (2%; 3 molecules; 0.08 eV in the final-state part alone), 0.05 eV for C (1%; 10 molecules; 0.03 eV in the final-state part alone), 0.03 eV for O (2%; 8 molecules; 0.05 eV in the final-state part alone) and 0.09 eV for Ti (3%; 3 molecules; 0.10 eV in the final-state part alone). In tests on a few insulators and semiconductors, a line moved by 0.03 eV on average and 0.16 at most with the holes twice as far apart, at the same coverage (21 holes, in PBEsol); by 0.03 eV on average and 0.10 at most with a thicker slab (9 holes, in PBEsol); by 0.01 eV on average and 0.08 at most with a finer k-mesh (15 holes, in PBEsol); by 0.03 eV on average and 0.13 at most with a cutoff of 600 eV and exact projectors (9 holes, in r²SCAN). Between our thin slabs of one compound, the distance of the substrate's own lines from each other varies by up to about 0.4 eV (0.7 in SrTiO₃). No shift of a surface species from a free molecule was checked against measurements, and such a one also has the error of the face's vacuum level. The lines are for this coverage, and include the field of the species in the other cells. In three PBEsol tests outside metals, a quarter of the coverage moved a line by 0.14 to 0.37 eV, or 14 to 27% of the species' change to the vacuum level. A line also depends on its structure: bonds 0.02 Å shorter moved one molecule's Hf 4f by 0.22 eV.", "substrate": {"about": "Its own lines are of a hole on one atom near the clean slab's middle, which is only 5 Å under its outermost atoms, moved by their initial-state shifts to the mean of that element's atoms there.", "binding_energy_eV": {"Ti 2p3/2": {"r²SCAN": 463.5, "HSE06": 463.84, "PBEsol": 463.03}, "O 1s": {"r²SCAN": 535.65, "HSE06": 535.76, "PBEsol": 535.69}}, "standard_deviation_of_those_atoms'_levels_in_r²SCAN_eV": {"Ti": 0.06, "O": 0.12}, "electronic_permittivity_in_the_slab's_middle_in_r²SCAN": 5.7, "change_of_the_vacuum_level_from_the_clean_face's_in_r²SCAN_eV": -0.08}, "lines": [{"line": "In 3d5/2", "atom": "In1", "which_is": "In in InMe3, bonded to 3 C, and to O of the surface", "atoms_like_it_with_itself": 1, "bond_lengths_ang": {"C": [2.18, 2.19, 2.19], "surface O": [2.35]}, "height_over_the_clean_face's_outermost_heavy_atom_ang": 2.2, "binding_energy_eV": {"r²SCAN": 449.1, "HSE06": 449.11, "PBEsol": 449.09}, "shifts": [{"from": "free InMe3's In bonded to 3 C", "eV": {"r²SCAN": -1.4, "HSE06": -1.39, "PBEsol": -1.42}, "initial-state_part_in_r²SCAN_eV": -0.22, "final-state_part_in_r²SCAN_eV": -1.18}], "in_r²SCAN": {"bader_charge_without_and_with_the_hole_e": [1.28, 1.67], "species'_gain_of_bader_electrons_with_the_hole": 0.12, "correction_for_the_hole's_images_already_included_eV": 2.96}}, {"line": "C 1s", "atom": "C2", "which_is": "C in InMe3, bonded to 3 H and In", "atoms_like_it_with_itself": 3, "bond_lengths_ang": {"H": [1.09, 1.09, 1.1], "In": [2.19]}, "height_over_the_clean_face's_outermost_heavy_atom_ang": 2.7, "binding_energy_eV": {"r²SCAN": 288.5, "HSE06": 288.55, "PBEsol": 288.62}, "shifts": [{"from": "free InMe3's C bonded to 3 H and In", "eV": {"r²SCAN": -0.85, "HSE06": -0.84, "PBEsol": -0.85}, "initial-state_part_in_r²SCAN_eV": 0.18, "final-state_part_in_r²SCAN_eV": -1.03}], "in_r²SCAN": {"bader_charge_without_and_with_the_hole_e": [-0.39, -1.2], "species'_gain_of_bader_electrons_with_the_hole": 0.08, "range_of_the_like_atoms'_initial-state_shifts_from_this_one_eV": [-0.01, 0.1], "correction_for_the_hole's_images_already_included_eV": 3.04}}, {"line": "O 1s", "atom": "O3", "which_is": "surface O bonded to H and Ti, and to In of the species", "atoms_like_it_with_itself": 1, "bond_lengths_ang": {"H": [1.01], "Ti": [1.81], "species In": [2.35]}, "hydrogen_bonds": ["donated to O, 1.51 Å from the H"], "height_over_the_clean_face's_outermost_heavy_atom_ang": -0.1, "binding_energy_eV": {"r²SCAN": 536.44, "HSE06": 536.46, "PBEsol": 536.42}, "shifts": [{"from": "the substrate's own line", "eV": {"r²SCAN": 0.79, "HSE06": 0.71, "PBEsol": 0.74}, "initial-state_part_in_r²SCAN_eV": -0.06, "final-state_part_in_r²SCAN_eV": 0.85}], "in_r²SCAN": {"bader_charge_without_and_with_the_hole_e": [-1.25, -0.8], "correction_for_the_hole's_images_already_included_eV": 2.57}}], "agreement_of_the_functionals": {"shifts_whose_sign_they_agree_on": 3, "shifts_whose_sign_they_disagree_on": 0, "their_mean_span": "0.04 eV, or 4% of the shifts' mean size"}, "clean_face's_top_atoms'_binding_energies_in_r²SCAN_eV": ["O bonded to H and Ti, 0.1 Å deep: 536.17", "O bonded to H and Ti, 0.1 Å deep: 536.97", "O bonded to 2 Ti, 0.9 Å deep: 535.73", "O bonded to 3 Ti, 1.9 Å deep: 535.79", "O bonded to 3 Ti, 3.5 Å deep: 535.63"], "structure": {"about": "In Å, with z along the outward normal. The atoms with lines are numbered, and the rest of the species and the slab's nearest atoms follow.", "cell_ang": [[11.325, 0.0, 0.0], [0.0, 11.325, 0.0], [0.0, 0.0, 25.0]], "atoms": ["In1 0.00 0.00 0.00", "C2 -0.70 2.00 0.53", "O3 0.38 0.51 -2.26", "C -1.51 -1.57 -0.19", "H -2.51 -1.27 0.16", "H -1.21 -2.42 0.42", "H -1.59 -1.92 -1.22", "C 2.10 -0.54 0.27", "H 2.39 -1.19 -0.56", "H 2.30 -1.08 1.20", "H 2.70 0.37 0.28", "H 0.11 2.73 0.54", "H -1.50 2.34 -0.14", "H -1.13 1.99 1.54", "H 0.42 1.52 -2.28", "Ti 0.40 -0.56 -3.71", "H 3.69 0.11 -1.37", "H -0.21 3.22 -1.49", "H -2.86 0.05 -1.39", "O 0.37 3.03 -2.24", "O -3.39 -2.24 -3.10", "O 0.41 -2.23 -3.06", "H -3.34 2.03 -2.15", "O -1.50 -0.37 -4.16", "O 2.29 -0.35 -4.15", "O 4.13 0.45 -2.16", "O -3.33 3.02 -2.29", "O -3.30 0.44 -2.15", "O 4.17 -2.24 -3.08", "H 4.19 2.03 -2.15", "Ti -3.39 -0.57 -3.68", "O 0.40 -0.18 -5.67", "O -1.49 -3.86 -4.21"]}, "run_times": ["the ground state of a slab in VASP, in PBEsol and then r²SCAN, with its answer to a field (139 atoms): 1,334 s on 16 vCPUs (AMD EPYC).", "the ground state of a slab in VASP, in PBEsol and then r²SCAN and then HSE06 (139 atoms): 3,537 s on 16 vCPUs (AMD EPYC).", "a core hole of a slab in VASP, in PBEsol and then r²SCAN, 3 runs (139 atoms): 852 to 1,115 s each on 16 vCPUs (AMD EPYC).", "a core hole of a slab in VASP, in PBEsol and then r²SCAN and then HSE06, 3 runs (139 atoms): 2,125 to 3,627 s each on 16 vCPUs (AMD EPYC)."]}